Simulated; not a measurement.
{"formula": "GaUBr5", "space_group": "C2/c", "property": "band gap", "method": {"name": "HSE06, without phonons or spin–orbit coupling", "program": "dft", "known_error": "We have no test on such magnets, and in our tests on four magnetic dioxides of actinides HSE06 missed the measured gap by 0.3 eV on average."}, "notes": ["Spin–orbit coupling, which is left out, splits a partly filled f shell, and may change this gap markedly.", "Coordinates of k are in the reciprocal axes of the conventional cell.", "The remaining notes are on the crystal's structure and ground state.", "The ground state's moments on uranium are the spins alone, without the orbital moments that spin–orbit coupling brings. The real moments on uranium, and their order, may be quite different, or they may vanish.", "r²SCAN+U can choose the wrong magnetic order, or give one to a crystal that really has none."], "caution": "The crystal's structure or ground state is in some doubt; see the notes after the results.", "values": {"band_gap_eV": 2.6, "gap_type": "direct", "valence_top_at": "zone-boundary point k = (1, 0, 0)", "conduction_bottom_at": "zone-boundary point k = (1, 0, 0)", "least_direct_gap_eV": 2.6, "band_gap_with_spin_orbit_eV": null, "sizes_of_the_largest_moments_within_atomic_spheres_μB": {"U": 1.94}}, "structure": {"cell": {"a": 12.398, "b": 8.853, "c": 10.871, "beta": 114.84}, "sites": [["Ga", "4e", 0, 0.4968, 0.25], ["U", "4a", 0, 0, 0], ["Br", "4e", 0, 0.1116, 0.25], ["Br", "8f", 0.0782, 0.2861, 0.9713], ["Br", "8f", 0.2288, 0.0936, 0.64]], "relaxed_in": "r²SCAN+U (U = 1 eV on uranium)", "starting_structure": "a calculated one from the Alexandria database"}, "ground_state": {"method": "r²SCAN+U", "program": "dft", "energy_above_hull_meV_per_atom": 148, "band_gap_eV": 1.55, "band_gap_with_spin_orbit_eV": 1.44, "magnetic_order": "ferromagnetic", "kind_of_order_is_decided_in_this_method": false}, "notes_on_the_results": {"notes": ["Both edges belong to the majority spin.", "HSE06 with spin–orbit coupling isn't set up here for magnets. The change that the coupling makes in r²SCAN+U would leave a gap of 2.50 eV, but what it does to this partly filled shell there needn't hold in HSE06.", "The remaining notes are on the crystal's structure and ground state.", "The magnetic order is undecided, since the lowest states are too close to rank with confidence.", "The gap depends on the order: in r²SCAN+U and on the same k-points, another state, with opposed spins and no net moment, has a gap that is 0.06 eV wider."]}, "run_times": {"this_property": ["HSE06 single point with band energies (14 atoms, 16 k-points, bands at 3 k-points, spin-polarised): 35 min on 16 vCPUs (Intel Xeon).", "HSE06 single point with band energies (14 atoms, 16 k-points, bands at 3 k-points, spin-polarised): 15 min on 32 vCPUs (Intel Xeon).", "PBEsol+U single point, 2 runs (14 atoms, 9 k-points, spin-polarised): 18 s to 2.2 min each on 4 vCPUs (Intel Xeon).", "PBEsol+U search for the lowest filling of the orbitals (14 atoms, 9 k-points, spin-polarised, light settings): 2.9 min on 4 vCPUs (Intel Xeon).", "Together these used 18 vCPU-hours."]}}